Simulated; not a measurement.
{"series": "A free film of polar orthorhombic (Pca2₁) ZrO2 with (101) faces, 8 layers of cations thick, at its crystal's own lattice", "what_changes": "what cancels the polarisation's bound charge", "about": "These values are gathered from the members' own records, and the series may have further members that aren't given here. A pair of members is compared in the methods that have both. The methods disagree on it if two put it in opposite orders, each by more than any stated margin, and it's otherwise too close to tell if one is within that margin. Signs are counted likewise. A percentage is null where the mean size is within the margin. Agreement between methods doesn't show that they're right.", "quantities": [{"quantity": "the film's energy over the compound's usual crystal, in meV per cation", "methods_and_checks": [{"for": ["nothing"], "about": "Single points, in VASP unless another code is named, on r²SCAN+rVV10 structures that the learned potential PET-MAD searched, at 0 K with static nuclei. One-shot HSE06 is HSE06's energy and levels on r²SCAN+rVV10's orbitals, without self-consistency. r²SCAN+rVV10's bare surface energies, as means over Wulff shapes, against 17 measured on oxides, nearly all by calorimetry on powders: 28% off on average (our mark is 25%), and 7 are too large in size; the changes between them are 79% off (mark 50%), and 37 of 49 go the right way. This missed our marks. The measurements disagree too: monoclinic ZrO2 has 3.45 J/m² by its heat of solution (Radha et al., 2009), and 1.93 by that of adsorbing water (Drazin and Castro, 2015). r²SCAN+rVV10's shifts of the outer atoms, against 18 from diffraction on TiO2, Al2O3, MgO and ZnO: 64% off on average (our mark is 40%), and 12 are too large in size; 16 of 18 have the right sign. This missed our marks. A search with twice the effort, from another seed, found a lower form, by over 0.02 J/m², in 0 of 40 bare films that keep their phase. The largest gain was 0.00 J/m², or 0% of their mean surface energy. The records give the forms so found, but a film with no such start may have missed as much."}, {"for": ["1 × (O²⁻ added on the polarisation's positive face and O²⁻ taken off on its negative one)"], "about": "Single points, in VASP unless another code is named, on r²SCAN+rVV10 structures that the learned potential PET-MAD searched, at 0 K with static nuclei. One-shot HSE06 is HSE06's energy and levels on r²SCAN+rVV10's orbitals, without self-consistency. It hasn't been checked against measurements. A search with twice the effort, from another seed, found a lower form, by over 0.02 J/m², in 3 of 34 films with an ending or moved ions that keep their phase. The largest gain was 0.09 J/m², or 8% of their mean surface energy. The records give the forms so found, but a film with no such start may have missed as much."}], "members": [{"member": "nothing", "note": "A film that we count as having left this phase is 0.24 J/m² lower in r²SCAN+rVV10. Its faces have over 11 μC/cm² of uncancelled charge. Any faces with which it leaves its phase are passed over, so its faces needn't be those that it has at other thicknesses.", "r²SCAN+rVV10": 654.8, "r²SCAN": 600.0, "PBEsol": 568.3, "LDA": 625.3, "one-shot HSE06": 577.4, "HSE06": 577.1}, {"member": "1 × (O²⁻ added on the polarisation's positive face and O²⁻ taken off on its negative one)", "note": "Its faces have over 11 μC/cm² of uncancelled charge. The bare film that its change counts from is only metastable, 0.24 J/m² over one that has left the phase, in r²SCAN+rVV10. It seems to have split into two opposed polar domains, so no shift is given.", "r²SCAN+rVV10": 607.4, "r²SCAN": 558.8, "PBEsol": 533.2, "LDA": 595.0, "one-shot HSE06": 554.8, "HSE06": 554.8}], "agreement": {"margin": 3.0, "all methods": {"on_each_member's_sign": {"agree": 2, "disagree": 0}, "on_each_pair's_order": {"agree": 1, "disagree": 0}}, "r²SCAN against r²SCAN+rVV10": {"on_each_member's_sign": {"agree": 2, "disagree": 0}, "on_each_pair's_order": {"agree": 1, "disagree": 0}, "mean_difference": -51.7, "mean_absolute_difference_as_percent_of_the_mean_size": 8.2, "mean_absolute_difference_in_changes_between_members_as_percent_of_their_mean_size": 13.1}, "PBEsol against r²SCAN+rVV10": {"on_each_member's_sign": {"agree": 2, "disagree": 0}, "on_each_pair's_order": {"agree": 1, "disagree": 0}, "mean_difference": -80.3, "mean_absolute_difference_as_percent_of_the_mean_size": 12.7, "mean_absolute_difference_in_changes_between_members_as_percent_of_their_mean_size": 25.9}, "LDA against r²SCAN+rVV10": {"on_each_member's_sign": {"agree": 2, "disagree": 0}, "on_each_pair's_order": {"agree": 1, "disagree": 0}, "mean_difference": -20.9, "mean_absolute_difference_as_percent_of_the_mean_size": 3.3, "mean_absolute_difference_in_changes_between_members_as_percent_of_their_mean_size": 36.1}, "one-shot HSE06 against r²SCAN+rVV10": {"on_each_member's_sign": {"agree": 2, "disagree": 0}, "on_each_pair's_order": {"agree": 1, "disagree": 0}, "mean_difference": -65.0, "mean_absolute_difference_as_percent_of_the_mean_size": 10.3, "mean_absolute_difference_in_changes_between_members_as_percent_of_their_mean_size": 52.3}, "HSE06 against r²SCAN+rVV10": {"on_each_member's_sign": {"agree": 2, "disagree": 0}, "on_each_pair's_order": {"agree": 1, "disagree": 0}, "mean_difference": -65.1, "mean_absolute_difference_as_percent_of_the_mean_size": 10.3, "mean_absolute_difference_in_changes_between_members_as_percent_of_their_mean_size": 53.0}}}, {"quantity": "the film's gap, in eV", "methods_and_checks": [{"for": ["nothing"], "about": "Single points, in VASP unless another code is named, on r²SCAN+rVV10 structures that the learned potential PET-MAD searched, at 0 K with static nuclei. One-shot HSE06 is HSE06's energy and levels on r²SCAN+rVV10's orbitals, without self-consistency. The crystals' ionisation energies in HSE06, one-shot or self-consistent, against 9 from photoemission on oxides and GaN: 7% off on average (our mark is 10%), and 3 are too large in size; the changes between them are 71% off (mark 50%), and 24 of 27 go the right way. This missed our marks. A search with twice the effort, from another seed, found a lower form, by over 0.02 J/m², in 0 of 40 bare films that keep their phase. The largest gain was 0.00 J/m², or 0% of their mean surface energy. The records give the forms so found, but a film with no such start may have missed as much. One-shot gaps are wider than self-consistent ones by 10% in TiO2, 32% in CeO2, and within 5% of them in our other compounds that had both."}, {"for": ["1 × (Cl⁻ added on the polarisation's positive face and H⁺ added on its negative one)", "1 × (F⁻ added on the polarisation's positive face and H⁺ added on its negative one)", "1 × (NH2⁻ added on the polarisation's positive face and H⁺ added on its negative one)", "1 × (O replaced by N on the polarisation's positive face and H⁺ added on its negative one)", "1 × (OH⁻ added on the polarisation's positive face and H⁺ added on its negative one)", "2 × (OH⁻ added on the polarisation's positive face and H⁺ added on its negative one)"], "about": "Single points, in VASP unless another code is named, on r²SCAN+rVV10 structures that the learned potential PET-MAD searched, at 0 K with static nuclei. One-shot HSE06 is HSE06's energy and levels on r²SCAN+rVV10's orbitals, without self-consistency. The crystals' ionisation energies in HSE06, one-shot or self-consistent, against 9 from photoemission on oxides and GaN: 7% off on average (our mark is 10%), and 3 are too large in size; the changes between them are 71% off (mark 50%), and 24 of 27 go the right way. This missed our marks. A search with twice the effort, from another seed, found a lower form, by over 0.02 J/m², in 3 of 34 films with an ending or moved ions that keep their phase. The largest gain was 0.09 J/m², or 8% of their mean surface energy. The records give the forms so found, but a film with no such start may have missed as much. With hydrogen on the faces, the levels depend on which of several nearly tied arrangements is lowest. In 33 of our first 94 watered films with several forms, those within 0.1 eV of each other differed by over 0.5 eV in the vacuum's step, and by up to 1.9 eV, or 30% of an ionisation energy. One-shot gaps are wider than self-consistent ones by 10% in TiO2, 32% in CeO2, and within 5% of them in our other compounds that had both."}, {"for": ["1 × (F⁻ added on the polarisation's positive face and O replaced by F on its negative one)", "1 × (O replaced by N on the polarisation's positive face and O replaced by F on its negative one)", "1 × (O²⁻ added on the polarisation's positive face and O²⁻ taken off on its negative one)", "2 × (F⁻ added on the polarisation's positive face and O replaced by F on its negative one)"], "about": "Single points, in VASP unless another code is named, on r²SCAN+rVV10 structures that the learned potential PET-MAD searched, at 0 K with static nuclei. One-shot HSE06 is HSE06's energy and levels on r²SCAN+rVV10's orbitals, without self-consistency. The crystals' ionisation energies in HSE06, one-shot or self-consistent, against 9 from photoemission on oxides and GaN: 7% off on average (our mark is 10%), and 3 are too large in size; the changes between them are 71% off (mark 50%), and 24 of 27 go the right way. This missed our marks. A search with twice the effort, from another seed, found a lower form, by over 0.02 J/m², in 3 of 34 films with an ending or moved ions that keep their phase. The largest gain was 0.09 J/m², or 8% of their mean surface energy. The records give the forms so found, but a film with no such start may have missed as much. One-shot gaps are wider than self-consistent ones by 10% in TiO2, 32% in CeO2, and within 5% of them in our other compounds that had both."}], "members": [{"member": "nothing", "note": "A film that we count as having left this phase is 0.24 J/m² lower in r²SCAN+rVV10. Its faces have over 11 μC/cm² of uncancelled charge. Any faces with which it leaves its phase are passed over, so its faces needn't be those that it has at other thicknesses.", "r²SCAN+rVV10": 2.65, "one-shot HSE06": 3.84, "HSE06": 3.6}, {"member": "1 × (Cl⁻ added on the polarisation's positive face and H⁺ added on its negative one)", "note": "The bare film that its change counts from is only metastable, 0.24 J/m² over one that has left the phase, in r²SCAN+rVV10.", "r²SCAN+rVV10": 4.03, "one-shot HSE06": 5.21, "HSE06": 5.04}, {"member": "1 × (F⁻ added on the polarisation's positive face and H⁺ added on its negative one)", "note": "The bare film that its change counts from is only metastable, 0.24 J/m² over one that has left the phase, in r²SCAN+rVV10.", "r²SCAN+rVV10": 4.11, "one-shot HSE06": 5.3, "HSE06": 5.16}, {"member": "1 × (F⁻ added on the polarisation's positive face and O replaced by F on its negative one)", "note": "The bare film that its change counts from is only metastable, 0.24 J/m² over one that has left the phase, in r²SCAN+rVV10.", "r²SCAN+rVV10": 4.15, "one-shot HSE06": 5.34, "HSE06": 5.28}, {"member": "1 × (NH2⁻ added on the polarisation's positive face and H⁺ added on its negative one)", "note": "The bare film that its change counts from is only metastable, 0.24 J/m² over one that has left the phase, in r²SCAN+rVV10.", "r²SCAN+rVV10": 3.93, "one-shot HSE06": 5.05, "HSE06": 4.91}, {"member": "1 × (O replaced by N on the polarisation's positive face and H⁺ added on its negative one)", "note": "The bare film that its change counts from is only metastable, 0.24 J/m² over one that has left the phase, in r²SCAN+rVV10.", "r²SCAN+rVV10": 3.4, "one-shot HSE06": 4.58, "HSE06": 4.36}, {"member": "1 × (O replaced by N on the polarisation's positive face and O replaced by F on its negative one)", "note": "The bare film that its change counts from is only metastable, 0.24 J/m² over one that has left the phase, in r²SCAN+rVV10.", "r²SCAN+rVV10": 3.54, "one-shot HSE06": 4.72, "HSE06": 4.53}, {"member": "1 × (OH⁻ added on the polarisation's positive face and H⁺ added on its negative one)", "note": "The bare film that its change counts from is only metastable, 0.24 J/m² over one that has left the phase, in r²SCAN+rVV10.", "r²SCAN+rVV10": 4.11, "one-shot HSE06": 5.3, "HSE06": 5.17}, {"member": "1 × (O²⁻ added on the polarisation's positive face and O²⁻ taken off on its negative one)", "note": "Its faces have over 11 μC/cm² of uncancelled charge. The bare film that its change counts from is only metastable, 0.24 J/m² over one that has left the phase, in r²SCAN+rVV10. It seems to have split into two opposed polar domains, so no shift is given.", "r²SCAN+rVV10": 3.51, "one-shot HSE06": 4.66, "HSE06": 4.43}, {"member": "2 × (F⁻ added on the polarisation's positive face and O replaced by F on its negative one)", "note": "Its faces have over 11 μC/cm² of uncancelled charge. The bare film that its change counts from is only metastable, 0.24 J/m² over one that has left the phase, in r²SCAN+rVV10. It seems to have split into two opposed polar domains, so no shift is given.", "r²SCAN+rVV10": 3.96, "one-shot HSE06": 5.1, "HSE06": 4.9}, {"member": "2 × (OH⁻ added on the polarisation's positive face and H⁺ added on its negative one)", "note": "A film that we count as having left this phase is 0.06 J/m² lower in r²SCAN+rVV10. Its faces have over 11 μC/cm² of uncancelled charge. The bare film that its change counts from is only metastable, 0.24 J/m² over one that has left the phase, in r²SCAN+rVV10. It seems to have split into two opposed polar domains, so no shift is given.", "r²SCAN+rVV10": 3.97, "one-shot HSE06": 4.99}], "agreement": {"margin": 0.05, "all methods": {"on_each_member's_sign": {"agree": 11, "disagree": 0}, "on_each_pair's_order": {"agree": 48, "disagree": 0, "too_close_to_tell": 7}}, "one-shot HSE06 against r²SCAN+rVV10": {"on_each_member's_sign": {"agree": 11, "disagree": 0}, "on_each_pair's_order": {"agree": 48, "disagree": 0, "too_close_to_tell": 7}, "mean_difference": 1.16, "mean_absolute_difference_as_percent_of_the_mean_size": 30.8, "mean_absolute_difference_in_changes_between_members_as_percent_of_their_mean_size": 10.3}, "HSE06 against r²SCAN+rVV10": {"on_each_member's_sign": {"agree": 10, "disagree": 0}, "on_each_pair's_order": {"agree": 40, "disagree": 0, "too_close_to_tell": 5}, "mean_difference": 0.999, "mean_absolute_difference_as_percent_of_the_mean_size": 26.7, "mean_absolute_difference_in_changes_between_members_as_percent_of_their_mean_size": 14.8}}}, {"quantity": "the crystal's ionisation energy through the film's faces, as their mean, in eV", "methods_and_checks": [{"for": ["nothing"], "about": "Single points, in VASP unless another code is named, on r²SCAN+rVV10 structures that the learned potential PET-MAD searched, at 0 K with static nuclei. One-shot HSE06 is HSE06's energy and levels on r²SCAN+rVV10's orbitals, without self-consistency. The crystals' ionisation energies in HSE06, one-shot or self-consistent, against 9 from photoemission on oxides and GaN: 7% off on average (our mark is 10%), and 3 are too large in size; the changes between them are 71% off (mark 50%), and 24 of 27 go the right way. This missed our marks. A search with twice the effort, from another seed, found a lower form, by over 0.02 J/m², in 0 of 40 bare films that keep their phase. The largest gain was 0.00 J/m², or 0% of their mean surface energy. The records give the forms so found, but a film with no such start may have missed as much. One-shot gaps are wider than self-consistent ones by 10% in TiO2, 32% in CeO2, and within 5% of them in our other compounds that had both."}, {"for": ["1 × (Cl⁻ added on the polarisation's positive face and H⁺ added on its negative one)", "1 × (F⁻ added on the polarisation's positive face and H⁺ added on its negative one)", "1 × (NH2⁻ added on the polarisation's positive face and H⁺ added on its negative one)", "1 × (O replaced by N on the polarisation's positive face and H⁺ added on its negative one)", "1 × (OH⁻ added on the polarisation's positive face and H⁺ added on its negative one)", "2 × (OH⁻ added on the polarisation's positive face and H⁺ added on its negative one)"], "about": "Single points, in VASP unless another code is named, on r²SCAN+rVV10 structures that the learned potential PET-MAD searched, at 0 K with static nuclei. One-shot HSE06 is HSE06's energy and levels on r²SCAN+rVV10's orbitals, without self-consistency. The crystals' ionisation energies in HSE06, one-shot or self-consistent, against 9 from photoemission on oxides and GaN: 7% off on average (our mark is 10%), and 3 are too large in size; the changes between them are 71% off (mark 50%), and 24 of 27 go the right way. This missed our marks. A search with twice the effort, from another seed, found a lower form, by over 0.02 J/m², in 3 of 34 films with an ending or moved ions that keep their phase. The largest gain was 0.09 J/m², or 8% of their mean surface energy. The records give the forms so found, but a film with no such start may have missed as much. With hydrogen on the faces, the levels depend on which of several nearly tied arrangements is lowest. In 33 of our first 94 watered films with several forms, those within 0.1 eV of each other differed by over 0.5 eV in the vacuum's step, and by up to 1.9 eV, or 30% of an ionisation energy. One-shot gaps are wider than self-consistent ones by 10% in TiO2, 32% in CeO2, and within 5% of them in our other compounds that had both."}, {"for": ["1 × (F⁻ added on the polarisation's positive face and O replaced by F on its negative one)", "1 × (O replaced by N on the polarisation's positive face and O replaced by F on its negative one)", "1 × (O²⁻ added on the polarisation's positive face and O²⁻ taken off on its negative one)", "2 × (F⁻ added on the polarisation's positive face and O replaced by F on its negative one)"], "about": "Single points, in VASP unless another code is named, on r²SCAN+rVV10 structures that the learned potential PET-MAD searched, at 0 K with static nuclei. One-shot HSE06 is HSE06's energy and levels on r²SCAN+rVV10's orbitals, without self-consistency. The crystals' ionisation energies in HSE06, one-shot or self-consistent, against 9 from photoemission on oxides and GaN: 7% off on average (our mark is 10%), and 3 are too large in size; the changes between them are 71% off (mark 50%), and 24 of 27 go the right way. This missed our marks. A search with twice the effort, from another seed, found a lower form, by over 0.02 J/m², in 3 of 34 films with an ending or moved ions that keep their phase. The largest gain was 0.09 J/m², or 8% of their mean surface energy. The records give the forms so found, but a film with no such start may have missed as much. One-shot gaps are wider than self-consistent ones by 10% in TiO2, 32% in CeO2, and within 5% of them in our other compounds that had both."}], "members": [{"member": "nothing", "note": "A film that we count as having left this phase is 0.24 J/m² lower in r²SCAN+rVV10. Its faces have over 11 μC/cm² of uncancelled charge. Any faces with which it leaves its phase are passed over, so its faces needn't be those that it has at other thicknesses."}, {"member": "1 × (Cl⁻ added on the polarisation's positive face and H⁺ added on its negative one)", "note": "The bare film that its change counts from is only metastable, 0.24 J/m² over one that has left the phase, in r²SCAN+rVV10.", "r²SCAN+rVV10": 6.72, "one-shot HSE06": 7.47, "HSE06": 7.4}, {"member": "1 × (F⁻ added on the polarisation's positive face and H⁺ added on its negative one)", "note": "The bare film that its change counts from is only metastable, 0.24 J/m² over one that has left the phase, in r²SCAN+rVV10.", "r²SCAN+rVV10": 6.53, "one-shot HSE06": 7.27, "HSE06": 7.2}, {"member": "1 × (F⁻ added on the polarisation's positive face and O replaced by F on its negative one)", "note": "The bare film that its change counts from is only metastable, 0.24 J/m² over one that has left the phase, in r²SCAN+rVV10.", "r²SCAN+rVV10": 7.23, "one-shot HSE06": 7.97, "HSE06": 7.94}, {"member": "1 × (NH2⁻ added on the polarisation's positive face and H⁺ added on its negative one)", "note": "The bare film that its change counts from is only metastable, 0.24 J/m² over one that has left the phase, in r²SCAN+rVV10.", "r²SCAN+rVV10": 6.26, "one-shot HSE06": 7.0, "HSE06": 6.92}, {"member": "1 × (O replaced by N on the polarisation's positive face and H⁺ added on its negative one)", "note": "The bare film that its change counts from is only metastable, 0.24 J/m² over one that has left the phase, in r²SCAN+rVV10.", "r²SCAN+rVV10": 6.25, "one-shot HSE06": 6.99, "HSE06": 6.92}, {"member": "1 × (O replaced by N on the polarisation's positive face and O replaced by F on its negative one)", "note": "The bare film that its change counts from is only metastable, 0.24 J/m² over one that has left the phase, in r²SCAN+rVV10.", "r²SCAN+rVV10": 6.95, "one-shot HSE06": 7.69, "HSE06": 7.66}, {"member": "1 × (OH⁻ added on the polarisation's positive face and H⁺ added on its negative one)", "note": "The bare film that its change counts from is only metastable, 0.24 J/m² over one that has left the phase, in r²SCAN+rVV10.", "r²SCAN+rVV10": 6.21, "one-shot HSE06": 6.96, "HSE06": 6.88}, {"member": "1 × (O²⁻ added on the polarisation's positive face and O²⁻ taken off on its negative one)", "note": "Its faces have over 11 μC/cm² of uncancelled charge. The bare film that its change counts from is only metastable, 0.24 J/m² over one that has left the phase, in r²SCAN+rVV10. It seems to have split into two opposed polar domains, so no shift is given."}, {"member": "2 × (F⁻ added on the polarisation's positive face and O replaced by F on its negative one)", "note": "Its faces have over 11 μC/cm² of uncancelled charge. The bare film that its change counts from is only metastable, 0.24 J/m² over one that has left the phase, in r²SCAN+rVV10. It seems to have split into two opposed polar domains, so no shift is given."}, {"member": "2 × (OH⁻ added on the polarisation's positive face and H⁺ added on its negative one)", "note": "A film that we count as having left this phase is 0.06 J/m² lower in r²SCAN+rVV10. Its faces have over 11 μC/cm² of uncancelled charge. The bare film that its change counts from is only metastable, 0.24 J/m² over one that has left the phase, in r²SCAN+rVV10. It seems to have split into two opposed polar domains, so no shift is given."}], "agreement": {"margin": 0.05, "all methods": {"on_each_member's_sign": {"agree": 7, "disagree": 0}, "on_each_pair's_order": {"agree": 18, "disagree": 0, "too_close_to_tell": 3}}, "one-shot HSE06 against r²SCAN+rVV10": {"on_each_member's_sign": {"agree": 7, "disagree": 0}, "on_each_pair's_order": {"agree": 18, "disagree": 0, "too_close_to_tell": 3}, "mean_difference": 0.743, "mean_absolute_difference_as_percent_of_the_mean_size": 11.3, "mean_absolute_difference_in_changes_between_members_as_percent_of_their_mean_size": 1.0}, "HSE06 against r²SCAN+rVV10": {"on_each_member's_sign": {"agree": 7, "disagree": 0}, "on_each_pair's_order": {"agree": 18, "disagree": 0, "too_close_to_tell": 3}, "mean_difference": 0.681, "mean_absolute_difference_as_percent_of_the_mean_size": 10.3, "mean_absolute_difference_in_changes_between_members_as_percent_of_their_mean_size": 4.9}}}, {"quantity": "the mean surface stress, in N/m", "methods_and_checks": [{"for": ["nothing"], "about": "Single points, in VASP unless another code is named, on r²SCAN+rVV10 structures that the learned potential PET-MAD searched, at 0 K with static nuclei. One-shot HSE06 is HSE06's energy and levels on r²SCAN+rVV10's orbitals, without self-consistency. It hasn't been checked against measurements. A search with twice the effort, from another seed, found a lower form, by over 0.02 J/m², in 0 of 40 bare films that keep their phase. The largest gain was 0.00 J/m², or 0% of their mean surface energy. The records give the forms so found, but a film with no such start may have missed as much."}, {"for": ["1 × (Cl⁻ added on the polarisation's positive face and H⁺ added on its negative one)", "1 × (F⁻ added on the polarisation's positive face and H⁺ added on its negative one)", "1 × (F⁻ added on the polarisation's positive face and O replaced by F on its negative one)", "1 × (NH2⁻ added on the polarisation's positive face and H⁺ added on its negative one)", "1 × (O replaced by N on the polarisation's positive face and H⁺ added on its negative one)", "1 × (O replaced by N on the polarisation's positive face and O replaced by F on its negative one)", "1 × (OH⁻ added on the polarisation's positive face and H⁺ added on its negative one)", "1 × (O²⁻ added on the polarisation's positive face and O²⁻ taken off on its negative one)", "2 × (F⁻ added on the polarisation's positive face and O replaced by F on its negative one)", "2 × (OH⁻ added on the polarisation's positive face and H⁺ added on its negative one)"], "about": "Single points, in VASP unless another code is named, on r²SCAN+rVV10 structures that the learned potential PET-MAD searched, at 0 K with static nuclei. One-shot HSE06 is HSE06's energy and levels on r²SCAN+rVV10's orbitals, without self-consistency. It hasn't been checked against measurements. A search with twice the effort, from another seed, found a lower form, by over 0.02 J/m², in 3 of 34 films with an ending or moved ions that keep their phase. The largest gain was 0.09 J/m², or 8% of their mean surface energy. The records give the forms so found, but a film with no such start may have missed as much."}], "members": [{"member": "nothing", "note": "A film that we count as having left this phase is 0.24 J/m² lower in r²SCAN+rVV10. Its faces have over 11 μC/cm² of uncancelled charge. Any faces with which it leaves its phase are passed over, so its faces needn't be those that it has at other thicknesses."}, {"member": "1 × (Cl⁻ added on the polarisation's positive face and H⁺ added on its negative one)", "note": "The bare film that its change counts from is only metastable, 0.24 J/m² over one that has left the phase, in r²SCAN+rVV10.", "r²SCAN+rVV10": 1.84}, {"member": "1 × (F⁻ added on the polarisation's positive face and H⁺ added on its negative one)", "note": "The bare film that its change counts from is only metastable, 0.24 J/m² over one that has left the phase, in r²SCAN+rVV10.", "r²SCAN+rVV10": 2.95}, {"member": "1 × (F⁻ added on the polarisation's positive face and O replaced by F on its negative one)", "note": "The bare film that its change counts from is only metastable, 0.24 J/m² over one that has left the phase, in r²SCAN+rVV10.", "r²SCAN+rVV10": 2.56}, {"member": "1 × (NH2⁻ added on the polarisation's positive face and H⁺ added on its negative one)", "note": "The bare film that its change counts from is only metastable, 0.24 J/m² over one that has left the phase, in r²SCAN+rVV10.", "r²SCAN+rVV10": 2.5}, {"member": "1 × (O replaced by N on the polarisation's positive face and H⁺ added on its negative one)", "note": "The bare film that its change counts from is only metastable, 0.24 J/m² over one that has left the phase, in r²SCAN+rVV10.", "r²SCAN+rVV10": 0.04}, {"member": "1 × (O replaced by N on the polarisation's positive face and O replaced by F on its negative one)", "note": "The bare film that its change counts from is only metastable, 0.24 J/m² over one that has left the phase, in r²SCAN+rVV10.", "r²SCAN+rVV10": -0.31}, {"member": "1 × (OH⁻ added on the polarisation's positive face and H⁺ added on its negative one)", "note": "The bare film that its change counts from is only metastable, 0.24 J/m² over one that has left the phase, in r²SCAN+rVV10.", "r²SCAN+rVV10": 2.88}, {"member": "1 × (O²⁻ added on the polarisation's positive face and O²⁻ taken off on its negative one)", "note": "Its faces have over 11 μC/cm² of uncancelled charge. The bare film that its change counts from is only metastable, 0.24 J/m² over one that has left the phase, in r²SCAN+rVV10. It seems to have split into two opposed polar domains, so no shift is given."}, {"member": "2 × (F⁻ added on the polarisation's positive face and O replaced by F on its negative one)", "note": "Its faces have over 11 μC/cm² of uncancelled charge. The bare film that its change counts from is only metastable, 0.24 J/m² over one that has left the phase, in r²SCAN+rVV10. It seems to have split into two opposed polar domains, so no shift is given."}, {"member": "2 × (OH⁻ added on the polarisation's positive face and H⁺ added on its negative one)", "note": "A film that we count as having left this phase is 0.06 J/m² lower in r²SCAN+rVV10. Its faces have over 11 μC/cm² of uncancelled charge. The bare film that its change counts from is only metastable, 0.24 J/m² over one that has left the phase, in r²SCAN+rVV10. It seems to have split into two opposed polar domains, so no shift is given."}]}, {"quantity": "the vacuum's level beside the polarisation's negative face, over that beside its positive one, in eV", "methods_and_checks": [{"for": ["nothing"], "about": "Single points, in VASP unless another code is named, on r²SCAN+rVV10 structures that the learned potential PET-MAD searched, at 0 K with static nuclei. One-shot HSE06 is HSE06's energy and levels on r²SCAN+rVV10's orbitals, without self-consistency. It hasn't been checked against measurements. A search with twice the effort, from another seed, found a lower form, by over 0.02 J/m², in 0 of 40 bare films that keep their phase. The largest gain was 0.00 J/m², or 0% of their mean surface energy. The records give the forms so found, but a film with no such start may have missed as much."}, {"for": ["1 × (Cl⁻ added on the polarisation's positive face and H⁺ added on its negative one)", "1 × (F⁻ added on the polarisation's positive face and H⁺ added on its negative one)", "1 × (NH2⁻ added on the polarisation's positive face and H⁺ added on its negative one)", "1 × (O replaced by N on the polarisation's positive face and H⁺ added on its negative one)", "1 × (OH⁻ added on the polarisation's positive face and H⁺ added on its negative one)", "2 × (OH⁻ added on the polarisation's positive face and H⁺ added on its negative one)"], "about": "Single points, in VASP unless another code is named, on r²SCAN+rVV10 structures that the learned potential PET-MAD searched, at 0 K with static nuclei. One-shot HSE06 is HSE06's energy and levels on r²SCAN+rVV10's orbitals, without self-consistency. It hasn't been checked against measurements. A search with twice the effort, from another seed, found a lower form, by over 0.02 J/m², in 3 of 34 films with an ending or moved ions that keep their phase. The largest gain was 0.09 J/m², or 8% of their mean surface energy. The records give the forms so found, but a film with no such start may have missed as much. With hydrogen on the faces, the levels depend on which of several nearly tied arrangements is lowest. In 33 of our first 94 watered films with several forms, those within 0.1 eV of each other differed by over 0.5 eV in the vacuum's step, and by up to 1.9 eV, or 30% of an ionisation energy."}, {"for": ["1 × (F⁻ added on the polarisation's positive face and O replaced by F on its negative one)", "1 × (O replaced by N on the polarisation's positive face and O replaced by F on its negative one)", "1 × (O²⁻ added on the polarisation's positive face and O²⁻ taken off on its negative one)", "2 × (F⁻ added on the polarisation's positive face and O replaced by F on its negative one)"], "about": "Single points, in VASP unless another code is named, on r²SCAN+rVV10 structures that the learned potential PET-MAD searched, at 0 K with static nuclei. One-shot HSE06 is HSE06's energy and levels on r²SCAN+rVV10's orbitals, without self-consistency. It hasn't been checked against measurements. A search with twice the effort, from another seed, found a lower form, by over 0.02 J/m², in 3 of 34 films with an ending or moved ions that keep their phase. The largest gain was 0.09 J/m², or 8% of their mean surface energy. The records give the forms so found, but a film with no such start may have missed as much."}], "members": [{"member": "nothing", "note": "A film that we count as having left this phase is 0.24 J/m² lower in r²SCAN+rVV10. Its faces have over 11 μC/cm² of uncancelled charge. Any faces with which it leaves its phase are passed over, so its faces needn't be those that it has at other thicknesses.", "r²SCAN+rVV10": 1.68, "r²SCAN": 1.67, "PBEsol": 1.52, "LDA": 1.53}, {"member": "1 × (Cl⁻ added on the polarisation's positive face and H⁺ added on its negative one)", "note": "The bare film that its change counts from is only metastable, 0.24 J/m² over one that has left the phase, in r²SCAN+rVV10.", "r²SCAN+rVV10": -1.14, "r²SCAN": -1.15, "PBEsol": -1.08, "LDA": -1.03}, {"member": "1 × (F⁻ added on the polarisation's positive face and H⁺ added on its negative one)", "note": "The bare film that its change counts from is only metastable, 0.24 J/m² over one that has left the phase, in r²SCAN+rVV10.", "r²SCAN+rVV10": -0.66, "r²SCAN": -0.67, "PBEsol": -0.63, "LDA": -0.62}, {"member": "1 × (F⁻ added on the polarisation's positive face and O replaced by F on its negative one)", "note": "The bare film that its change counts from is only metastable, 0.24 J/m² over one that has left the phase, in r²SCAN+rVV10.", "r²SCAN+rVV10": 0.67, "r²SCAN": 0.67, "PBEsol": 0.64, "LDA": 0.65}, {"member": "1 × (NH2⁻ added on the polarisation's positive face and H⁺ added on its negative one)", "note": "The bare film that its change counts from is only metastable, 0.24 J/m² over one that has left the phase, in r²SCAN+rVV10.", "r²SCAN+rVV10": -0.17, "r²SCAN": -0.18, "PBEsol": -0.13, "LDA": -0.1}, {"member": "1 × (O replaced by N on the polarisation's positive face and H⁺ added on its negative one)", "note": "The bare film that its change counts from is only metastable, 0.24 J/m² over one that has left the phase, in r²SCAN+rVV10.", "r²SCAN+rVV10": -0.44, "r²SCAN": -0.44, "PBEsol": -0.38, "LDA": -0.39}, {"member": "1 × (O replaced by N on the polarisation's positive face and O replaced by F on its negative one)", "note": "The bare film that its change counts from is only metastable, 0.24 J/m² over one that has left the phase, in r²SCAN+rVV10.", "r²SCAN+rVV10": 0.92, "r²SCAN": 0.94, "PBEsol": 0.92, "LDA": 0.91}, {"member": "1 × (OH⁻ added on the polarisation's positive face and H⁺ added on its negative one)", "note": "The bare film that its change counts from is only metastable, 0.24 J/m² over one that has left the phase, in r²SCAN+rVV10.", "r²SCAN+rVV10": -0.05, "r²SCAN": -0.06, "PBEsol": -0.02, "LDA": 0.0}, {"member": "1 × (O²⁻ added on the polarisation's positive face and O²⁻ taken off on its negative one)", "note": "Its faces have over 11 μC/cm² of uncancelled charge. The bare film that its change counts from is only metastable, 0.24 J/m² over one that has left the phase, in r²SCAN+rVV10. It seems to have split into two opposed polar domains, so no shift is given.", "r²SCAN+rVV10": -1.21, "r²SCAN": -1.22, "PBEsol": -1.11, "LDA": -1.12}, {"member": "2 × (F⁻ added on the polarisation's positive face and O replaced by F on its negative one)", "note": "Its faces have over 11 μC/cm² of uncancelled charge. The bare film that its change counts from is only metastable, 0.24 J/m² over one that has left the phase, in r²SCAN+rVV10. It seems to have split into two opposed polar domains, so no shift is given.", "r²SCAN+rVV10": -1.77, "r²SCAN": -1.78, "PBEsol": -1.67, "LDA": -1.65}, {"member": "2 × (OH⁻ added on the polarisation's positive face and H⁺ added on its negative one)", "note": "A film that we count as having left this phase is 0.06 J/m² lower in r²SCAN+rVV10. Its faces have over 11 μC/cm² of uncancelled charge. The bare film that its change counts from is only metastable, 0.24 J/m² over one that has left the phase, in r²SCAN+rVV10. It seems to have split into two opposed polar domains, so no shift is given.", "r²SCAN+rVV10": -0.24, "r²SCAN": -0.25, "PBEsol": -0.15, "LDA": -0.1}], "agreement": {"margin": 0.05, "all methods": {"on_each_member's_sign": {"agree": 10, "disagree": 0, "too_close_to_tell": 1}, "on_each_pair's_order": {"agree": 53, "disagree": 0, "too_close_to_tell": 2}}, "r²SCAN against r²SCAN+rVV10": {"on_each_member's_sign": {"agree": 10, "disagree": 0, "too_close_to_tell": 1}, "on_each_pair's_order": {"agree": 55, "disagree": 0}, "mean_difference": -0.00545, "mean_absolute_difference_as_percent_of_the_mean_size": 1.1, "mean_absolute_difference_in_changes_between_members_as_percent_of_their_mean_size": 0.7}, "PBEsol against r²SCAN+rVV10": {"on_each_member's_sign": {"agree": 10, "disagree": 0, "too_close_to_tell": 1}, "on_each_pair's_order": {"agree": 53, "disagree": 0, "too_close_to_tell": 2}, "mean_difference": 0.0291, "mean_absolute_difference_as_percent_of_the_mean_size": 7.8, "mean_absolute_difference_in_changes_between_members_as_percent_of_their_mean_size": 6.7}, "LDA against r²SCAN+rVV10": {"on_each_member's_sign": {"agree": 10, "disagree": 0, "too_close_to_tell": 1}, "on_each_pair's_order": {"agree": 54, "disagree": 0, "too_close_to_tell": 1}, "mean_difference": 0.0445, "mean_absolute_difference_as_percent_of_the_mean_size": 9.5, "mean_absolute_difference_in_changes_between_members_as_percent_of_their_mean_size": 7.6}}}, {"quantity": "the polar shift in the film's middle, as a percentage of the crystal's", "methods_and_checks": [{"for": ["nothing"], "about": "Single points, in VASP unless another code is named, on r²SCAN+rVV10 structures that the learned potential PET-MAD searched, at 0 K with static nuclei. One-shot HSE06 is HSE06's energy and levels on r²SCAN+rVV10's orbitals, without self-consistency. It hasn't been checked against measurements. A search with twice the effort, from another seed, found a lower form, by over 0.02 J/m², in 0 of 40 bare films that keep their phase. The largest gain was 0.00 J/m², or 0% of their mean surface energy. The records give the forms so found, but a film with no such start may have missed as much."}, {"for": ["1 × (Cl⁻ added on the polarisation's positive face and H⁺ added on its negative one)", "1 × (F⁻ added on the polarisation's positive face and H⁺ added on its negative one)", "1 × (NH2⁻ added on the polarisation's positive face and H⁺ added on its negative one)", "1 × (O replaced by N on the polarisation's positive face and H⁺ added on its negative one)", "1 × (OH⁻ added on the polarisation's positive face and H⁺ added on its negative one)", "2 × (OH⁻ added on the polarisation's positive face and H⁺ added on its negative one)"], "about": "Single points, in VASP unless another code is named, on r²SCAN+rVV10 structures that the learned potential PET-MAD searched, at 0 K with static nuclei. One-shot HSE06 is HSE06's energy and levels on r²SCAN+rVV10's orbitals, without self-consistency. It hasn't been checked against measurements. A search with twice the effort, from another seed, found a lower form, by over 0.02 J/m², in 3 of 34 films with an ending or moved ions that keep their phase. The largest gain was 0.09 J/m², or 8% of their mean surface energy. The records give the forms so found, but a film with no such start may have missed as much. With hydrogen on the faces, the levels depend on which of several nearly tied arrangements is lowest. In 33 of our first 94 watered films with several forms, those within 0.1 eV of each other differed by over 0.5 eV in the vacuum's step, and by up to 1.9 eV, or 30% of an ionisation energy."}, {"for": ["1 × (F⁻ added on the polarisation's positive face and O replaced by F on its negative one)", "1 × (O replaced by N on the polarisation's positive face and O replaced by F on its negative one)", "1 × (O²⁻ added on the polarisation's positive face and O²⁻ taken off on its negative one)", "2 × (F⁻ added on the polarisation's positive face and O replaced by F on its negative one)"], "about": "Single points, in VASP unless another code is named, on r²SCAN+rVV10 structures that the learned potential PET-MAD searched, at 0 K with static nuclei. One-shot HSE06 is HSE06's energy and levels on r²SCAN+rVV10's orbitals, without self-consistency. It hasn't been checked against measurements. A search with twice the effort, from another seed, found a lower form, by over 0.02 J/m², in 3 of 34 films with an ending or moved ions that keep their phase. The largest gain was 0.09 J/m², or 8% of their mean surface energy. The records give the forms so found, but a film with no such start may have missed as much."}], "members": [{"member": "nothing", "note": "A film that we count as having left this phase is 0.24 J/m² lower in r²SCAN+rVV10. Its faces have over 11 μC/cm² of uncancelled charge. Any faces with which it leaves its phase are passed over, so its faces needn't be those that it has at other thicknesses.", "r²SCAN+rVV10": 60.0}, {"member": "1 × (Cl⁻ added on the polarisation's positive face and H⁺ added on its negative one)", "note": "The bare film that its change counts from is only metastable, 0.24 J/m² over one that has left the phase, in r²SCAN+rVV10.", "r²SCAN+rVV10": 108.0}, {"member": "1 × (F⁻ added on the polarisation's positive face and H⁺ added on its negative one)", "note": "The bare film that its change counts from is only metastable, 0.24 J/m² over one that has left the phase, in r²SCAN+rVV10.", "r²SCAN+rVV10": 114.0}, {"member": "1 × (F⁻ added on the polarisation's positive face and O replaced by F on its negative one)", "note": "The bare film that its change counts from is only metastable, 0.24 J/m² over one that has left the phase, in r²SCAN+rVV10.", "r²SCAN+rVV10": 111.0}, {"member": "1 × (NH2⁻ added on the polarisation's positive face and H⁺ added on its negative one)", "note": "The bare film that its change counts from is only metastable, 0.24 J/m² over one that has left the phase, in r²SCAN+rVV10.", "r²SCAN+rVV10": 111.0}, {"member": "1 × (O replaced by N on the polarisation's positive face and H⁺ added on its negative one)", "note": "The bare film that its change counts from is only metastable, 0.24 J/m² over one that has left the phase, in r²SCAN+rVV10.", "r²SCAN+rVV10": 99.0}, {"member": "1 × (O replaced by N on the polarisation's positive face and O replaced by F on its negative one)", "note": "The bare film that its change counts from is only metastable, 0.24 J/m² over one that has left the phase, in r²SCAN+rVV10.", "r²SCAN+rVV10": 97.0}, {"member": "1 × (OH⁻ added on the polarisation's positive face and H⁺ added on its negative one)", "note": "The bare film that its change counts from is only metastable, 0.24 J/m² over one that has left the phase, in r²SCAN+rVV10.", "r²SCAN+rVV10": 113.0}, {"member": "1 × (O²⁻ added on the polarisation's positive face and O²⁻ taken off on its negative one)", "note": "Its faces have over 11 μC/cm² of uncancelled charge. The bare film that its change counts from is only metastable, 0.24 J/m² over one that has left the phase, in r²SCAN+rVV10. It seems to have split into two opposed polar domains, so no shift is given."}, {"member": "2 × (F⁻ added on the polarisation's positive face and O replaced by F on its negative one)", "note": "Its faces have over 11 μC/cm² of uncancelled charge. The bare film that its change counts from is only metastable, 0.24 J/m² over one that has left the phase, in r²SCAN+rVV10. It seems to have split into two opposed polar domains, so no shift is given."}, {"member": "2 × (OH⁻ added on the polarisation's positive face and H⁺ added on its negative one)", "note": "A film that we count as having left this phase is 0.06 J/m² lower in r²SCAN+rVV10. Its faces have over 11 μC/cm² of uncancelled charge. The bare film that its change counts from is only metastable, 0.24 J/m² over one that has left the phase, in r²SCAN+rVV10. It seems to have split into two opposed polar domains, so no shift is given."}]}, {"quantity": "the film's energy over the compound's usual crystal, against free HF and H2O at 0 K, in meV per cation", "methods_and_checks": ["Single points, in VASP unless another code is named, on r²SCAN+rVV10 structures that the learned potential PET-MAD searched, at 0 K with static nuclei. One-shot HSE06 is HSE06's energy and levels on r²SCAN+rVV10's orbitals, without self-consistency. It hasn't been checked against measurements. A search with twice the effort, from another seed, found a lower form, by over 0.02 J/m², in 3 of 34 films with an ending or moved ions that keep their phase. The largest gain was 0.09 J/m², or 8% of their mean surface energy. The records give the forms so found, but a film with no such start may have missed as much."], "members": [{"member": "1 × (F⁻ added on the polarisation's positive face and O replaced by F on its negative one)", "note": "The bare film that its change counts from is only metastable, 0.24 J/m² over one that has left the phase, in r²SCAN+rVV10.", "r²SCAN+rVV10": 386.3, "r²SCAN": 336.9, "PBEsol": 327.8, "LDA": 373.6, "one-shot HSE06": 330.1, "HSE06": 329.8}, {"member": "2 × (F⁻ added on the polarisation's positive face and O replaced by F on its negative one)", "note": "Its faces have over 11 μC/cm² of uncancelled charge. The bare film that its change counts from is only metastable, 0.24 J/m² over one that has left the phase, in r²SCAN+rVV10. It seems to have split into two opposed polar domains, so no shift is given.", "r²SCAN+rVV10": 248.2, "r²SCAN": 209.8, "PBEsol": 214.7, "LDA": 238.2, "one-shot HSE06": 226.6, "HSE06": 226.3}], "agreement": {"margin": 3.0, "all methods": {"on_each_member's_sign": {"agree": 2, "disagree": 0}, "on_each_pair's_order": {"agree": 1, "disagree": 0}}, "r²SCAN against r²SCAN+rVV10": {"on_each_member's_sign": {"agree": 2, "disagree": 0}, "on_each_pair's_order": {"agree": 1, "disagree": 0}, "mean_difference": -43.9, "mean_absolute_difference_as_percent_of_the_mean_size": 13.8, "mean_absolute_difference_in_changes_between_members_as_percent_of_their_mean_size": 8.0}, "PBEsol against r²SCAN+rVV10": {"on_each_member's_sign": {"agree": 2, "disagree": 0}, "on_each_pair's_order": {"agree": 1, "disagree": 0}, "mean_difference": -46.0, "mean_absolute_difference_as_percent_of_the_mean_size": 14.5, "mean_absolute_difference_in_changes_between_members_as_percent_of_their_mean_size": 18.1}, "LDA against r²SCAN+rVV10": {"on_each_member's_sign": {"agree": 2, "disagree": 0}, "on_each_pair's_order": {"agree": 1, "disagree": 0}, "mean_difference": -11.3, "mean_absolute_difference_as_percent_of_the_mean_size": 3.6, "mean_absolute_difference_in_changes_between_members_as_percent_of_their_mean_size": 2.0}, "one-shot HSE06 against r²SCAN+rVV10": {"on_each_member's_sign": {"agree": 2, "disagree": 0}, "on_each_pair's_order": {"agree": 1, "disagree": 0}, "mean_difference": -38.9, "mean_absolute_difference_as_percent_of_the_mean_size": 12.3, "mean_absolute_difference_in_changes_between_members_as_percent_of_their_mean_size": 25.1}, "HSE06 against r²SCAN+rVV10": {"on_each_member's_sign": {"agree": 2, "disagree": 0}, "on_each_pair's_order": {"agree": 1, "disagree": 0}, "mean_difference": -39.2, "mean_absolute_difference_as_percent_of_the_mean_size": 12.4, "mean_absolute_difference_in_changes_between_members_as_percent_of_their_mean_size": 25.1}}}, {"quantity": "the energy of the change from the bare film, against free HF and H2O at 0 K, in eV for each pair of charges", "methods_and_checks": ["Single points, in VASP unless another code is named, on r²SCAN+rVV10 structures that the learned potential PET-MAD searched, at 0 K with static nuclei. One-shot HSE06 is HSE06's energy and levels on r²SCAN+rVV10's orbitals, without self-consistency. It hasn't been checked against measurements. A search with twice the effort, from another seed, found a lower form, by over 0.02 J/m², in 3 of 34 films with an ending or moved ions that keep their phase. The largest gain was 0.09 J/m², or 8% of their mean surface energy. The records give the forms so found, but a film with no such start may have missed as much."], "members": [{"member": "1 × (F⁻ added on the polarisation's positive face and O replaced by F on its negative one)", "note": "The bare film that its change counts from is only metastable, 0.24 J/m² over one that has left the phase, in r²SCAN+rVV10.", "r²SCAN+rVV10": -4.296, "r²SCAN": -4.209, "PBEsol": -3.848, "LDA": -4.028, "one-shot HSE06": -3.957, "HSE06": -3.957}, {"member": "2 × (F⁻ added on the polarisation's positive face and O replaced by F on its negative one)", "note": "Its faces have over 11 μC/cm² of uncancelled charge. The bare film that its change counts from is only metastable, 0.24 J/m² over one that has left the phase, in r²SCAN+rVV10. It seems to have split into two opposed polar domains, so no shift is given.", "r²SCAN+rVV10": -3.252, "r²SCAN": -3.122, "PBEsol": -2.829, "LDA": -3.096, "one-shot HSE06": -2.806, "HSE06": -2.806}], "agreement": {"margin": 0.03, "all methods": {"on_each_member's_sign": {"agree": 2, "disagree": 0}, "on_each_pair's_order": {"agree": 1, "disagree": 0}}, "r²SCAN against r²SCAN+rVV10": {"on_each_member's_sign": {"agree": 2, "disagree": 0}, "on_each_pair's_order": {"agree": 1, "disagree": 0}, "mean_difference": 0.109, "mean_absolute_difference_as_percent_of_the_mean_size": 2.9, "mean_absolute_difference_in_changes_between_members_as_percent_of_their_mean_size": 4.1}, "PBEsol against r²SCAN+rVV10": {"on_each_member's_sign": {"agree": 2, "disagree": 0}, "on_each_pair's_order": {"agree": 1, "disagree": 0}, "mean_difference": 0.435, "mean_absolute_difference_as_percent_of_the_mean_size": 11.5, "mean_absolute_difference_in_changes_between_members_as_percent_of_their_mean_size": 2.4}, "LDA against r²SCAN+rVV10": {"on_each_member's_sign": {"agree": 2, "disagree": 0}, "on_each_pair's_order": {"agree": 1, "disagree": 0}, "mean_difference": 0.212, "mean_absolute_difference_as_percent_of_the_mean_size": 5.6, "mean_absolute_difference_in_changes_between_members_as_percent_of_their_mean_size": 10.7}, "one-shot HSE06 against r²SCAN+rVV10": {"on_each_member's_sign": {"agree": 2, "disagree": 0}, "on_each_pair's_order": {"agree": 1, "disagree": 0}, "mean_difference": 0.393, "mean_absolute_difference_as_percent_of_the_mean_size": 10.4, "mean_absolute_difference_in_changes_between_members_as_percent_of_their_mean_size": 10.2}, "HSE06 against r²SCAN+rVV10": {"on_each_member's_sign": {"agree": 2, "disagree": 0}, "on_each_pair's_order": {"agree": 1, "disagree": 0}, "mean_difference": 0.393, "mean_absolute_difference_as_percent_of_the_mean_size": 10.4, "mean_absolute_difference_in_changes_between_members_as_percent_of_their_mean_size": 10.2}}}, {"quantity": "the film's energy over the compound's usual crystal, against free H2O at 0 K, in meV per cation", "methods_and_checks": ["Single points, in VASP unless another code is named, on r²SCAN+rVV10 structures that the learned potential PET-MAD searched, at 0 K with static nuclei. One-shot HSE06 is HSE06's energy and levels on r²SCAN+rVV10's orbitals, without self-consistency. It hasn't been checked against measurements. A search with twice the effort, from another seed, found a lower form, by over 0.02 J/m², in 3 of 34 films with an ending or moved ions that keep their phase. The largest gain was 0.09 J/m², or 8% of their mean surface energy. The records give the forms so found, but a film with no such start may have missed as much."], "members": [{"member": "1 × (OH⁻ added on the polarisation's positive face and H⁺ added on its negative one)", "note": "The bare film that its change counts from is only metastable, 0.24 J/m² over one that has left the phase, in r²SCAN+rVV10.", "r²SCAN+rVV10": 439.1, "r²SCAN": 397.3, "PBEsol": 383.1, "LDA": 418.2, "one-shot HSE06": 396.5, "HSE06": 396.5}, {"member": "2 × (OH⁻ added on the polarisation's positive face and H⁺ added on its negative one)", "note": "A film that we count as having left this phase is 0.06 J/m² lower in r²SCAN+rVV10. Its faces have over 11 μC/cm² of uncancelled charge. The bare film that its change counts from is only metastable, 0.24 J/m² over one that has left the phase, in r²SCAN+rVV10. It seems to have split into two opposed polar domains, so no shift is given.", "r²SCAN+rVV10": 364.0, "r²SCAN": 335.1, "PBEsol": 321.5, "LDA": 331.7, "one-shot HSE06": 349.9}], "agreement": {"margin": 3.0, "all methods": {"on_each_member's_sign": {"agree": 2, "disagree": 0}, "on_each_pair's_order": {"agree": 1, "disagree": 0}}, "r²SCAN against r²SCAN+rVV10": {"on_each_member's_sign": {"agree": 2, "disagree": 0}, "on_each_pair's_order": {"agree": 1, "disagree": 0}, "mean_difference": -35.3, "mean_absolute_difference_as_percent_of_the_mean_size": 8.8, "mean_absolute_difference_in_changes_between_members_as_percent_of_their_mean_size": 17.2}, "PBEsol against r²SCAN+rVV10": {"on_each_member's_sign": {"agree": 2, "disagree": 0}, "on_each_pair's_order": {"agree": 1, "disagree": 0}, "mean_difference": -49.2, "mean_absolute_difference_as_percent_of_the_mean_size": 12.3, "mean_absolute_difference_in_changes_between_members_as_percent_of_their_mean_size": 18.0}, "LDA against r²SCAN+rVV10": {"on_each_member's_sign": {"agree": 2, "disagree": 0}, "on_each_pair's_order": {"agree": 1, "disagree": 0}, "mean_difference": -26.6, "mean_absolute_difference_as_percent_of_the_mean_size": 6.6, "mean_absolute_difference_in_changes_between_members_as_percent_of_their_mean_size": 15.2}, "one-shot HSE06 against r²SCAN+rVV10": {"on_each_member's_sign": {"agree": 2, "disagree": 0}, "on_each_pair's_order": {"agree": 1, "disagree": 0}, "mean_difference": -28.4, "mean_absolute_difference_as_percent_of_the_mean_size": 7.1, "mean_absolute_difference_in_changes_between_members_as_percent_of_their_mean_size": 37.9}}}, {"quantity": "the energy of the change from the bare film, against free H2O at 0 K, in eV for each pair of charges", "methods_and_checks": ["Single points, in VASP unless another code is named, on r²SCAN+rVV10 structures that the learned potential PET-MAD searched, at 0 K with static nuclei. One-shot HSE06 is HSE06's energy and levels on r²SCAN+rVV10's orbitals, without self-consistency. It hasn't been checked against measurements. A search with twice the effort, from another seed, found a lower form, by over 0.02 J/m², in 3 of 34 films with an ending or moved ions that keep their phase. The largest gain was 0.09 J/m², or 8% of their mean surface energy. The records give the forms so found, but a film with no such start may have missed as much."], "members": [{"member": "1 × (OH⁻ added on the polarisation's positive face and H⁺ added on its negative one)", "note": "The bare film that its change counts from is only metastable, 0.24 J/m² over one that has left the phase, in r²SCAN+rVV10.", "r²SCAN+rVV10": -3.451, "r²SCAN": -3.243, "PBEsol": -2.963, "LDA": -3.314, "one-shot HSE06": -2.894, "HSE06": -2.89}, {"member": "2 × (OH⁻ added on the polarisation's positive face and H⁺ added on its negative one)", "note": "A film that we count as having left this phase is 0.06 J/m² lower in r²SCAN+rVV10. Its faces have over 11 μC/cm² of uncancelled charge. The bare film that its change counts from is only metastable, 0.24 J/m² over one that has left the phase, in r²SCAN+rVV10. It seems to have split into two opposed polar domains, so no shift is given.", "r²SCAN+rVV10": -2.326, "r²SCAN": -2.119, "PBEsol": -1.974, "LDA": -2.349, "one-shot HSE06": -1.82}], "agreement": {"margin": 0.03, "all methods": {"on_each_member's_sign": {"agree": 2, "disagree": 0}, "on_each_pair's_order": {"agree": 1, "disagree": 0}}, "r²SCAN against r²SCAN+rVV10": {"on_each_member's_sign": {"agree": 2, "disagree": 0}, "on_each_pair's_order": {"agree": 1, "disagree": 0}, "mean_difference": 0.208, "mean_absolute_difference_as_percent_of_the_mean_size": 7.2, "mean_absolute_difference_in_changes_between_members_as_percent_of_their_mean_size": 0.1}, "PBEsol against r²SCAN+rVV10": {"on_each_member's_sign": {"agree": 2, "disagree": 0}, "on_each_pair's_order": {"agree": 1, "disagree": 0}, "mean_difference": 0.42, "mean_absolute_difference_as_percent_of_the_mean_size": 14.5, "mean_absolute_difference_in_changes_between_members_as_percent_of_their_mean_size": 12.1}, "LDA against r²SCAN+rVV10": {"on_each_member's_sign": {"agree": 2, "disagree": 0}, "on_each_pair's_order": {"agree": 1, "disagree": 0}, "mean_difference": 0.057, "mean_absolute_difference_as_percent_of_the_mean_size": 2.8, "mean_absolute_difference_in_changes_between_members_as_percent_of_their_mean_size": 14.2}, "one-shot HSE06 against r²SCAN+rVV10": {"on_each_member's_sign": {"agree": 2, "disagree": 0}, "on_each_pair's_order": {"agree": 1, "disagree": 0}, "mean_difference": 0.531, "mean_absolute_difference_as_percent_of_the_mean_size": 18.4, "mean_absolute_difference_in_changes_between_members_as_percent_of_their_mean_size": 4.5}}}]}